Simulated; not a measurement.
{"formula": "Sc6Pt5Ag", "space_group": "Immm", "property": "optical response and colour of a metal", "method": {"name": "r²SCAN", "program": "dft", "known_error": "In our tests on 21 metals, its reflectance near 633 nm missed the measured one by 4 percentage points in the median, but by 19 to 28 in copper, TiN and AuAl₂, and in an earlier test by 38 in VN."}, "notes": ["The spectrum is that of independent particles, without local fields or spin–orbit coupling. The free electrons' damping isn't calculated, but taken as 0.1 eV. The transitions between bands are smeared by 0.1 eV, and their lifetimes, which would smooth peaks and dips, are left out.", "A reflectance is a flat surface's at normal incidence, and the colour is that of its mirror reflection in daylight. They and ε are means over polarisations. The film is free-standing and has that mean ε, and the sunlight is AM1.5G. The sphere is far smaller than the wavelength, and a value for a range is a mean over photon energy. The dip is the lowest clear local minimum from 390 to 750 nm, and its place is only rough.", "The lowest plasmon is taken as the first energy at which ε₁ rises through zero with an ε₂ under 2, or under 5 if that zero is sharp. The strongest peak of energy loss can lie far higher. Over 8 eV ε₁ often grazes zero, so the plasmon can be many eV wide, and another zero could have counted. Its energy hasn't been tested against measurement."], "structure": {"cell": {"a": 4.655, "b": 6.641, "c": 13.976}, "sites": [["Sc", "4g", 0, 0.2413, 0], ["Sc", "8l", 0, 0.2546, 0.3307], ["Pt", "2b", 0, 0.5, 0.5], ["Pt", "4i", 0, 0, 0.1717], ["Pt", "4j", 0.5, 0, 0.3406], ["Ag", "2c", 0.5, 0.5, 0]], "relaxed_in": "r²SCAN", "starting_structure": "a calculated one from the Alexandria database"}, "values": {"unscreened_plasma_energy_of_free_electrons_eV": 5.37, "least_unscreened_plasma_energy_over_polarisations_eV": 4.84, "polarisation_of_plasmon_and_onset": "along b", "lowest_plasmon_eV": 12.16, "interband_onset_eV": null, "reflectance_percent": {"450 nm": 20, "550 nm": 45, "633 nm": 62, "650 nm": 65}, "permittivity_at_633_nm": {"ε1": -5.9, "ε2": 6.0}, "dip_in_reflectance": {"wavelength_nm": 430, "reflectance_percent": 18}, "interband_ε2": {"0.5 eV": 73, "0.75 eV": 27, "1 eV": 15, "1.25 eV": 9.4, "1.5 eV": 8.4, "2 eV": 5.5, "3 eV": 3.7, "5 eV": 17}, "plasmonic_quality_−ε1/ε2_at_633_nm": 0.99, "colour_CIELAB": {"L*": 74, "a*": 4, "b*": 31, "C*": 31}, "sunlight_absorbed_by_an_opaque_piece_percent": 36, "daylight_through_a_10_nm_film_percent": 56, "width_of_hyperbolic_range_eV": 0.0, "absorption_of_a_small_sphere_in_water_um2_per_um3": {"400 to 700 nm": 31, "700 to 1350 nm": 5.4}, "mean_interband_ε2_from_800_to_2500_nm": 21}, "ground_state": {"method": "r²SCAN", "program": "dft", "energy_above_hull_meV_per_atom": 9, "magnetic_order": "none"}, "notes_on_the_results": {"notes": ["The free electrons' plasma energy is 5.37 eV (5.6 along a, 5.7 along b and 4.8 along c). The plasmon is given for light polarised along b, where the crystal conducts best. That polarisation's ε₁ first rises through zero at 2.59 eV, but with an ε₂ of 4.4 that is too damped to count as a plasmon. With such a loss a zero counts only if its width is under a fifth of its energy, and this one's width is 1.20 eV. The lowest zero that is sharp, or has little loss, is the plasmon at 12.16 eV.", "Up to 8 eV, the mean ε₂ of the transitions between bands has a local peak of 17 at 4.9 eV. For light polarised along b, the ε₂ of the transitions between bands is already over 1 at 0.3 eV, the lowest energy that is looked at, so no onset is given. A clear window, in which it stays under 1 just above the plasmon, is looked for only where the plasmon lies under 5 eV.", "At 633 nm, depending on the polarisation, it reflects 61% along a, 63% along b and 60% along c, a contrast of 3 points.", "Between 0.5 and 5 eV, a small sphere of it in water absorbs with its most prominent peak at 2.35 eV, where its cross-section for each volume is 42 μm² per μm³ and ε is −1.4 + 4.9i for the polarisation that absorbs most. The sphere's plasmon needs ε₁ near −3.5 and a small ε₂."]}, "run_times": {"this_property": ["r²SCAN single point with independent-particle optics (12 atoms, 320 k-points, 160-point k-mesh for the optics, 209 bands, k·p interpolation between the k-points): 4.4 min on 4 vCPUs (AMD EPYC)."]}}